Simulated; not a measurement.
{"formula": "LiVN2", "space_group": "Pna2_1", "property": "effective masses", "method": {"name": "r²SCAN without spin–orbit coupling or phonons, as the bare bands' conductivity masses, averaged over each edge's carriers at 300 K", "program": "The DFT code and BoltzTraP2 26.3.1", "known_error": "In our tests against HSE06 with spin–orbit coupling, r²SCAN's mean masses were 8% off for the electrons of 12 semiconductors and 13% off for the holes of nine, which were mostly too light."}, "notes": ["A carrier's mass is the harmonic mean over directions.", "The distance to the next band is the least at one k-point, among the states within 0.1 eV of the edge.", "Coordinates of k are in the reciprocal axes of the conventional cell.", "The remaining notes are on the crystal's structure and ground state.", "The gap in r²SCAN is typically 20 to 30% too narrow, by our tests."], "values": {"electron_mass_mₑ": 1.4, "electron_masses_by_direction_mₑ": {"along c": 0.74, "along a": 2.3, "along b": 2.8}, "electron_density_of_states_mass_mₑ": 2.5, "effective_density_of_conduction_states_at_300_K_per_cm3": 1e+20, "conduction_bottom_at": "near k = (0.4, 0, 0)", "distance_to_the_next_conduction_band_eV": 0.0, "hole_mass_mₑ": 1.7, "hole_masses_by_direction_mₑ": {"along c": 1.1, "along b": 1.4, "along a": 4.6}, "hole_density_of_states_mass_mₑ": 4.6, "effective_density_of_valence_states_at_300_K_per_cm3": 2.4e+20, "valence_top_at": "zone-boundary point k = (0, 0.5, 0.5)", "distance_to_the_next_valence_band_eV": 0.0}, "structure": {"cell": {"a": 5.417, "b": 6.589, "c": 5.018}, "sites": [["Li", "4a", 0.0819, 0.123, 0], ["V", "4a", 0.0744, 0.6254, 0.0134], ["N", "4a", 0.0543, 0.5997, 0.3677], ["N", "4a", 0.1047, 0.154, 0.4246]], "relaxed_in": "r²SCAN", "starting_structure": "a calculated one from the Materials Project"}, "ground_state": {"method": "r²SCAN", "program": "dft", "energy_above_hull_meV_per_atom": 0, "magnetic_order": "none"}, "notes_on_the_results": {"notes": ["Two bands meet at the valence top, to within 5 meV."]}, "run_times": {"this_property": ["r²SCAN single point with band energies, 2 runs (16 atoms, 54 k-points): 8 s (bands at 2 k-points) and 15 s (bands at 63 k-points) on 4 vCPUs.", "r²SCAN single point with band energies, 5 runs (16 atoms, 54 k-points): from 10 s (bands at 286 k-points) to 13 s (bands at 320 k-points) on 16 vCPUs, summing to 57 s.", "BoltzTraP2, band interpolation and Boltzmann transport (16 atoms, 8 bands, 697 irreducible k-points): 33 s on 4 vCPUs (AMD EPYC).", "Together these used 19 vCPU-minutes."]}}